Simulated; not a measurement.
{"formula": "Sc3Rh4Bi", "space_group": "R-3m", "property": "orbital make-up of the electronic states", "method": {"name": "r²SCAN, with Löwdin's projections of the states", "program": "our DFT code", "known_error": "In our tests on 61 crystals, our DFT code and VASP agreed within 0.05 eV on a centre and 1 point on a share nine times in ten, but another choice of orbitals often changes a share by 10 to 60% of itself, and typically moves a centre by 0.1 eV, or by 0.3 for an early metal's d and 0.7 for a metal's p."}, "notes": ["Our DFT code projects the states on free atoms' orbitals, made orthogonal by Löwdin's method, and our own script averages over energy, so counts and shares are approximate.", "A shell's centre is the mean energy of the middle 80% of its filled states, over all its element's atoms, and its marks are the means around their 10% and 90% points. Its count includes its share of the bonds, so a formally empty shell has one too.", "Energies are from the Fermi level, and states are counted down to −12 eV, or −17 for Sc 3d, Bi 6s and Bi 6p. A shell may have gaps between its marks, so its centre is a mean and needn't be a level. Weight in a distant band can pull a mark far out, and the centre too.", "Densities of states are of both spins, and are converged to about 5%, except beside narrow peaks and in dips. Those at the Fermi level are averaged over about 0.1 eV, so beside a steep edge they take in its tail.", "The rest of the states lies in shells that aren't named, such as most elements' outer s, or in no orbital, as between the atoms. Most metals' empty p shells aren't projected on, so their neighbours' counts and shares take in part of that weight.", "The d shell of Sc is wide enough to take in part of the neighbours' states, so its weight in the filled states and at the Fermi level can be too high.", "These states are calculated without spin–orbit coupling, which would split Bi 6p."], "structure": {"cell": {"a": 4.535, "c": 23.052}, "sites": [["Sc", "3a", 0, 0, 0], ["Sc", "6c", 0, 0, 0.2497], ["Rh", "6c", 0, 0, 0.1143], ["Rh", "6c", 0, 0, 0.3714], ["Bi", "3b", 0, 0, 0.5]], "relaxed_in": "r²SCAN", "starting_structure": "a calculated one from the Alexandria database"}, "values": {"filled_shells": {"Sc 3d": {"electrons_per_atom": 1.8, "centre_eV": -2.67, "lower_mark_eV": -4.5, "upper_mark_eV": -0.8}, "Rh 4d": {"electrons_per_atom": 8.5, "centre_eV": -2.71, "lower_mark_eV": -4.1, "upper_mark_eV": -1.4}, "Bi 6s": {"electrons_per_atom": 1.7, "centre_eV": -12.0, "lower_mark_eV": -12.4, "upper_mark_eV": -6.6}, "Bi 6p": {"electrons_per_atom": 3.5, "centre_eV": -4.14, "lower_mark_eV": -5.8, "upper_mark_eV": -0.7}}, "states_at_the_fermi_level_per_eV_per_atom": 0.45, "mean_states_per_eV_per_atom_in_ranges_from_the_fermi_level": {"−1.5 to 0 eV": 0.48, "−0.3 to 0 eV": 0.6, "0 to 0.3 eV": 0.56, "0 to 1.5 eV": 0.58}, "shares_at_the_fermi_level_percent": {"Rh 4d": 52, "Sc 3d": 22, "Bi 6p": 11, "Bi 6s": 1, "the rest": 14}, "states_at_the_fermi_level_per_eV_per_atom_of_its_element": {"Sc 3d": 0.26, "Rh 4d": 0.46, "Bi 6s": 0.04, "Bi 6p": 0.38}}, "ground_state": {"method": "r²SCAN", "program": "our DFT code", "energy_above_hull_meV_per_atom": 41, "magnetic_order": "none"}, "notes_on_the_results": {"notes": ["Within 1.5 eV of the Fermi level the density of states, per eV and atom and averaged over about 0.1 eV, is highest (1.01) at the lower end of that range. Within 1.5 eV of the Fermi level it is lowest (0.17) at −0.60 eV."]}, "run_times": {"this_property": ["Our DFT code, r²SCAN single point with density of states (8 atoms, 9×9×9 k-mesh, 17×17×17 k-mesh for the density of states): 28 s on 16 vCPUs (AMD EPYC)."]}}